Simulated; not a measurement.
{"formula": "UV2O6", "space_group": "P4_2/mnm", "property": "band gap", "method": {"name": "HSE06, without phonons or spin–orbit coupling", "program": "dft", "known_error": "We have no test on such magnets, and in our tests on four magnetic dioxides of actinides HSE06 missed the measured gap by 0.3 eV on average."}, "notes": ["The least direct gap is taken within one spin.", "HSE06's band edges were sought on its k-mesh, at points where the ground state's bands lie at or near their edges, and where its own levels pointed to a narrower gap. So a place that symmetry doesn't fix is usually taken from those bands, and is only rough.", "HSE06 can hold up moments and open a false gap in a compound that is really a metal, as many with one d electron or a mixed valence are.", "Spin–orbit coupling, which is left out, splits a partly filled f shell, and may change this gap markedly.", "Coordinates of k are in the reciprocal axes of the conventional cell.", "The remaining notes are on the crystal's structure and ground state.", "The ground state's moments on uranium are the spins alone, without the orbital moments that spin–orbit coupling brings. The real moments on uranium, and their order, may be quite different, or they may vanish.", "r²SCAN+U can choose the wrong magnetic order, or give one to a crystal that really has none."], "values": {"band_gap_eV": 1.81, "gap_type": "indirect", "valence_top_at": "near k = (0.23, 0.23, 0)", "conduction_bottom_at": "M", "least_direct_gap_eV": 1.87, "least_direct_gap_at": "near k = (0.24, 0.24, 0)", "band_gap_with_spin_orbit_eV": null, "sizes_of_the_largest_moments_within_atomic_spheres_μB": {"V": 1.5, "U": 0.21}}, "structure": {"cell": {"a": 4.694, "c": 9.488}, "sites": [["U", "2a", 0, 0, 0], ["V", "4e", 0, 0, 0.3314], ["O", "4f", 0.3108, 0.3108, 0], ["O", "8j", 0.2976, 0.2976, 0.3278]], "relaxed_in": "r²SCAN+U (U = 1 eV on uranium and 1 eV on V)", "starting_structure": "a calculated one from the Alexandria database"}, "ground_state": {"method": "r²SCAN+U", "program": "dft", "energy_above_hull_meV_per_atom": 52, "band_gap_eV": 0.56, "band_gap_with_spin_orbit_eV": 0.46, "magnetic_order": "ferromagnetic"}, "notes_on_the_results": {"notes": ["Both edges belong to the majority spin.", "HSE06 with spin–orbit coupling isn't set up here for magnets. The change that the coupling makes in r²SCAN+U would leave a gap of 1.72 eV, but what it does to this partly filled shell there needn't hold in HSE06.", "The remaining notes are on the crystal's structure and ground state.", "Another structure of this formula, one from the Materials Project in space group P-1, lies 44 meV per atom below the crystal.", "The gap depends on the magnetic order: on the k-points of the final runs in r²SCAN+U, an order with opposed spins at +14.7 meV per V has a gap about 0.3 eV wider than the given order's."]}, "run_times": {"this_property": ["HSE06 single point with band energies, 2 runs (18 atoms, 75 k-points, bands at 7 k-points, spin-polarised): 5.2 to 7.5 min each on 16 vCPUs (Intel Xeon).", "PBEsol+U single point, 2 runs (18 atoms, 18 k-points, spin-polarised): 10 to 12 s each on 4 vCPUs (Intel Xeon).", "PBEsol+U search for the lowest filling of the orbitals (18 atoms, 18 k-points, spin-polarised, light settings): 74 s on 4 vCPUs (Intel Xeon).", "Together these used 3.5 vCPU-hours."]}}